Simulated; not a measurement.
{"formula": "ScAuZn4", "space_group": "P6/mmm", "property": "Mössbauer parameters", "of": {"nucleus": "197Au"}, "method": {"name": "r²SCAN", "program": "dft", "known_error": "Those of linear gold(I) were 11 to 38% too small, and those of square-planar gold(III) up to 1.9 mm/s off, most of all where the measured one is near zero."}, "notes": ["Spin–orbit coupling is left out, which can move the gradients at and beside Au. In our tests it moved some heavy elements' by next to nothing, and Bi's in Bi₂Se₃ by over half."], "values": {"sites": {"Au": {"isomer_shift_mm_per_s": null, "quadrupole_splitting_mm_per_s": -1.49, "Vzz_1e21_V_per_m2": -14.1, "asymmetry": 0, "Vzz_axis": "along c (towards a neighbouring Sc)"}}}, "structure": {"cell": {"a": 4.348, "c": 5.805}, "sites": [["Sc", "1a", 0, 0, 0], ["Au", "1b", 0, 0, 0.5], ["Zn", "4h", "1/3", "2/3", 0.255]], "relaxed_in": "r²SCAN", "starting_structure": "a calculated one from the Alexandria database"}, "ground_state": {"method": "r²SCAN", "program": "dft", "energy_above_hull_meV_per_atom": 40, "magnetic_order": "none"}, "notes_on_the_results": {"notes": ["The parameters are for atoms at rest. Velocities are for the γ ray of 77.3 keV. The splitting has the sign of eQVzz, for the ground level's tabulated quadrupole moment Q of +547 mb (Stone, IAEA, INDC(NDS)-0833, 2021).", "At Au the isomer shift comes out as +2.44 mm/s.", "By Löwdin's projections in the DFT code, Au's d orbitals hold 9.72 electrons, and dxy + dx²−y² − (dxz + dyz)/2 − dz² is +0.05, with z along the axis of Vzz. These counts move charge from anions to cations, so they compare only between sites with like neighbours, and to about 0.03 electron. A positive imbalance makes Vzz more positive, but uneven p orbitals, which aren't counted, often outweigh it.", "The isomer shift is against a source in Pt, from the density at the nucleus by a straight line that is fitted to the measured shifts of 12 sites. It misses those by nearly a fifth of their range, so the shift isn't given as a value."]}, "run_times": {"this_property": ["r²SCAN single point with electric field gradients (6 atoms, 5,054 k-points): 21 s on 4 vCPUs (Intel Xeon).", "r²SCAN single point with electric field gradients on a coarser k-mesh as a check (6 atoms, 2,475 k-points): 20 s on 4 vCPUs (Intel Xeon).", "r²SCAN single point (6 atoms, 1,296 k-points): 12 s on 4 vCPUs (AMD EPYC).", "Together these used 3.5 vCPU-minutes."]}}